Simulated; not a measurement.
{"formula": "Ti3V3Ga2", "space_group": "Pmm2", "property": "altermagnetism and spin splitting", "method": {"name": "r²SCAN", "program": "dft", "known_error": "Its classing of a given order agreed with a second analysis for all 137 antiferromagnets in our tests, so it is as sure as the calculated order and structure."}, "notes": ["In the calculated order, spins are opposed in all of the V2–V2 pairs at 2.47 Å and in half of the V1–V2 pairs at 3.04 Å. An element's sites are numbered as they come in the structure. The real crystal's pattern can be another.", "The remaining notes are on the crystal's structure and ground state.", "r²SCAN can give a metal moments that are too large, or that the real one lacks, and can choose the wrong order.", "r²SCAN's large moments on V made several metals' volumes over 5% too large in our tests."], "caution": "The crystal's structure or ground state is in some doubt; see the notes after the results.", "structure": {"cell": {"a": 4.938, "b": 4.961, "c": 4.957}, "sites": [["Ti", "1a", 0, 0, 0], ["Ti", "2h", 0.5, 0.2493, 0.2594], ["V", "1a", 0, 0, 0.4993], ["V", "2f", 0.2507, 0.5, 0.7531], ["Ga", "1b", 0, 0.5, 0.258], ["Ga", "1c", 0.5, 0, 0.7536]], "relaxed_in": "r²SCAN", "starting_structure": "a calculated one from the Open Quantum Materials Database"}, "values": {"is_altermagnet": false, "largest_spin_moment_within_a_sphere_μB": 1.57}, "ground_state": {"method": "r²SCAN", "program": "dft", "energy_above_hull_meV_per_atom": 47, "magnetic_order": "antiferromagnetic"}, "notes_on_the_results": {"notes": ["It isn't an altermagnet, since a translation takes one spin's atoms to the other's, which makes the two spins' bands the same at every k-point. None of the orders that were searched is one.", "The remaining notes are on the crystal's structure and ground state.", "In its magnetic order, a distortion strains the crystal by up to 1.0% and shifts atoms by up to 0.03 Å, which is averaged out in the structure that is given."]}}